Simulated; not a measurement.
{"material": "amorphous Si₀.₇Ca₀.₃O₁.₇ on 4H-SiC", "family": "amorphous insulators on GaN and silicon carbide", "design": {"channel": "4H-SiC", "host": "Si", "guest": "Ca", "share": 0.3, "nitrogen": 0}, "what": "one cell of amorphous Si₀.₇Ca₀.₃O₁.₇", "formula": "Ca13O73Si30", "method": "Quenched from the melt with the learned potential PET-MAD, which also gave the vibrations, and relaxed with its cell in r²SCAN (our DFT code). The gap with vibrations is from one snapshot, so its difference from the gap at rest is noisy. A gap is at Γ. It passes over one filled level for every 20 anions, and up to as many empty ones that are spread over fewer than ten atoms. The optical permittivity is from r²SCAN in VASP.", "check_against_measurements": {"summary": "Barriers for holes were compared with 18 photoemission values from three groups, mostly of simple oxides on GaN. A change of insulator within one group's values was 0.63 eV off, against 1.03 eV for predicting no change, but among the metal oxides alone it was hardly better than predicting no change. Barriers for electrons failed the same check (1.6 eV off, no better than no change), and oxynitrides, the interface's own dipole and the other properties are unchecked.", "properties": {"barrier for holes": {"bar": "missed, with an error in a change of 0.63 eV, where 0.5 was allowed and predicting no change gives 1.03", "least_change_taken_as_resolved": "0.65 eV"}}, "failed": {"barrier for electrons": "an error in a change of 1.63 eV, against a bar of 0.50 and 1.60 for predicting no change"}}, "known_limit": "Against 12 measured cases on GaN and SiC, ten of this method's conduction edges were within about 0.8 eV, as often high as low. MgO's was about 3 eV too low, and that of an oxide of Al and Ti 1.5 eV too high. So a change in the barrier for electrons between insulators was no better than predicting none.", "caveats": ["By our own rule, a cell is partly crystallised if its cations' strongest Bragg peak is over half a perfect crystal's. Glassy ones have 0.15 to 0.4 of it, and some lie between.", "The hybrid's gaps of these glasses can miss those of real films by about 2 eV either way. Silica's is 9.9 eV against a measured 8.9 (Afanas'ev and Stesmans, 2000), and MgO's barriers on GaN are 2.3 eV for holes and 0.1 for electrons, against a measured 1.2 and 2.8 (Supardan and colleagues, 2019)."], "quench_ps": 13.8, "partly_crystallised": false, "density_g_cm3": 2.363, "optical_permittivity_zz": 2.281, "gap_ev": {"r2scan": 4.768, "hse06": 5.633, "dielectric_dependent_pbe0": 9.003, "dielectric_dependent_pbe0_with_vibrations": 8.714}, "cations": {"Ca": {"anions_around": 5.692, "median_bond_angstrom": 2.372}, "Si": {"anions_around": 4.0, "median_bond_angstrom": 1.626}}, "largest_force_left_ev_angstrom": 0.023, "structure_from_learned_potential": {"lattice_angstrom": [[12.199, 0.0, 0.0], [0.0, 12.199, 0.0], [0.0, 0.0, 12.199]], "sites_fractional": [["O", 0.7533, 0.0631, 0.0493], ["Si", 0.9659, 0.1962, 0.7372], ["O", 0.2004, 0.2573, 0.4988], ["Si", 0.9787, 0.6287, 0.5407], ["Ca", 0.6531, 0.1087, 0.3344], ["O", 0.1851, 0.356, 0.1301], ["O", 0.6146, 0.4451, 0.9755], ["Ca", 0.1149, 0.4186, 0.4495], ["Ca", 0.8031, 0.887, 0.3816], ["O", 0.3751, 0.0367, 0.0007], ["O", 0.7221, 0.6431, 0.0682], ["O", 0.0442, 0.6027, 0.1975], ["O", 0.1709, 0.52, 0.9812], ["O", 0.4044, 0.6183, 0.107], ["Si", 0.703, 0.1884, 0.0719], ["O", 0.2746, 0.7346, 0.2292], ["O", 0.9561, 0.7775, 0.306], ["Si", 0.6889, 0.9546, 0.1006], ["O", 0.991, 0.9553, 0.9644], ["O", 0.185, 0.0205, 0.9158], ["O", 0.4971, 0.7283, 0.2646], ["Si", 0.3096, 0.5818, 0.4345], ["O", 0.2953, 0.8193, 0.6815], ["Ca", 0.1502, 0.2811, 0.9628], ["O", 0.068, 0.1867, 0.098], ["O", 0.0275, 0.6029, 0.4161], ["Ca", 0.0014, 0.5949, 0.0142], ["Ca", 0.1001, 0.9045, 0.5671], ["O", 0.2982, 0.1933, 0.8735], ["Si", 0.3428, 0.9417, 0.6676], ["O", 0.2604, 0.7125, 0.44], ["Ca", 0.1256, 0.7499, 0.7761], ["Si", 0.2474, 0.7994, 0.342], ["O", 0.0632, 0.503, 0.8083], ["O", 0.2524, 0.6087, 0.7918], ["Si", 0.7759, 0.3293, 0.7205], ["O", 0.4041, 0.845, 0.1043], ["O", 0.261, 0.5125, 0.3369], ["O", 0.8425, 0.6906, 0.903], ["O", 0.4691, 0.9549, 0.6149], ["Si", 0.9457, 0.0767, 0.5063], ["O", 0.9701, 0.1227, 0.6301], ["Si", 0.6871, 0.4023, 0.3162], ["O", 0.3833, 0.279, 0.6861], ["Si", 0.1597, 0.1749, 0.4068], ["O", 0.0693, 0.9276, 0.7556], ["Si", 0.9887, 0.4425, 0.7164], ["Si", 0.0286, 0.8832, 0.2667], ["O", 0.0871, 0.7569, 0.955], ["O", 0.8417, 0.2261, 0.774], ["O", 0.563, 0.9814, 0.0724], ["O", 0.724, 0.8547, 0.0216], ["Si", 0.594, 0.3386, 0.9043], ["Si", 0.3981, 0.7303, 0.1707], ["O", 0.0287, 0.3143, 0.7177], ["O", 0.6336, 0.1919, 0.1799], ["O", 0.0808, 0.8778, 0.1435], ["O", 0.9358, 0.3454, 0.4565], ["O", 0.7644, 0.3067, 0.5915], ["Si", 0.8247, 0.2829, 0.471], ["Si", 0.5281, 0.7065, 0.3922], ["O", 0.6614, 0.6861, 0.4031], ["O", 0.2747, 0.5305, 0.5495], ["O", 0.1152, 0.2487, 0.3077], ["O", 0.5064, 0.8152, 0.4652], ["O", 0.6419, 0.2282, 0.9602], ["Si", 0.3082, 0.0598, 0.8911], ["O", 0.2617, 0.013, 0.5926], ["O", 0.1334, 0.8677, 0.3521], ["Si", 0.357, 0.2999, 0.8088], ["Si", 0.768, 0.6035, 0.4143], ["Si", 0.532, 0.9424, 0.4975], ["O", 0.9743, 0.3547, 0.1986], ["O", 0.7109, 0.9501, 0.2304], ["O", 0.7214, 0.2861, 0.3798], ["O", 0.0049, 0.5093, 0.6028], ["O", 0.5692, 0.4341, 0.277], ["O", 0.769, 0.4175, 0.21], ["Ca", 0.3493, 0.1712, 0.5561], ["Si", 0.7927, 0.7401, 0.0153], ["Si", 0.4364, 0.9731, 0.0974], ["Si", 0.9727, 0.6433, 0.2971], ["O", 0.8449, 0.6429, 0.5177], ["O", 0.9494, 0.9852, 0.2748], ["O", 0.7247, 0.4811, 0.4216], ["Si", 0.8632, 0.373, 0.1275], ["O", 0.8425, 0.6125, 0.3048], ["O", 0.4677, 0.0422, 0.4191], ["O", 0.4063, 0.0384, 0.2103], ["O", 0.4646, 0.3285, 0.8797], ["O", 0.2688, 0.1056, 0.3657], ["O", 0.0378, 0.7249, 0.6049], ["O", 0.9098, 0.7787, 0.0787], ["Si", 0.0884, 0.2861, 0.1831], ["Ca", 0.579, 0.5409, 0.1283], ["Ca", 0.7625, 0.5286, 0.9112], ["Si", 0.0654, 0.0035, 0.8602], ["O", 0.8439, 0.147, 0.4569], ["O", 0.2573, 0.3902, 0.8335], ["O", 0.6651, 0.3554, 0.7875], ["O", 0.0252, 0.1326, 0.8387], ["O", 0.6561, 0.9721, 0.4759], ["O", 0.0666, 0.0897, 0.4474], ["O", 0.3619, 0.0011, 0.7873], ["Ca", 0.9316, 0.0753, 0.1134], ["Ca", 0.3558, 0.6507, 0.653], ["O", 0.8565, 0.4387, 0.7459], ["O", 0.925, 0.9486, 0.509], ["Ca", 0.2322, 0.5347, 0.158], ["Si", 0.1959, 0.5101, 0.8543], ["Si", 0.0201, 0.8381, 0.0301], ["Si", 0.3648, 0.0216, 0.3334], ["O", 0.8862, 0.4481, 0.0225], ["O", 0.4462, 0.6131, 0.4436], ["O", 0.8242, 0.2495, 0.0858], ["O", 0.3364, 0.8957, 0.3527]]}, "structure_after_r2scan": {"lattice_angstrom": [[11.908, 0.081, 0.174], [0.081, 12.306, 0.116], [0.174, 0.116, 12.142]], "sites_fractional": [["O", 0.7676, 0.0713, 0.0515], ["Si", 0.9554, 0.1894, 0.7417], ["O", 0.1916, 0.2586, 0.4727], ["Si", 0.9781, 0.6232, 0.548], ["Ca", 0.6593, 0.1164, 0.332], ["O", 0.2004, 0.3626, 0.1887], ["O", 0.5983, 0.4484, 0.9698], ["Ca", 0.1196, 0.426, 0.4478], ["Ca", 0.7962, 0.8877, 0.3751], ["O", 0.3639, 0.0353, 0.0041], ["O", 0.7069, 0.6512, 0.0602], ["O", 0.0525, 0.6059, 0.2018], ["O", 0.181, 0.4853, 0.9909], ["O", 0.4082, 0.6246, 0.1041], ["Si", 0.7094, 0.194, 0.071], ["O", 0.2775, 0.7405, 0.2279], ["O", 0.9561, 0.78, 0.3066], ["Si", 0.6949, 0.9631, 0.0948], ["O", 0.9833, 0.9379, 0.9613], ["O", 0.1761, 0.009, 0.9132], ["O", 0.5014, 0.7216, 0.2662], ["Si", 0.3067, 0.6006, 0.4499], ["O", 0.3097, 0.8065, 0.6855], ["Ca", 0.2481, 0.3035, 0.0177], ["O", 0.0906, 0.2217, 0.0764], ["O", 0.0307, 0.607, 0.4212], ["Ca", 0.0053, 0.583, 0.0199], ["Ca", 0.0953, 0.8976, 0.5623], ["O", 0.2955, 0.1808, 0.865], ["Si", 0.3464, 0.9315, 0.6698], ["O", 0.2528, 0.7281, 0.4423], ["Ca", 0.1303, 0.739, 0.7731], ["Si", 0.2477, 0.8089, 0.3378], ["O", 0.0617, 0.4902, 0.8159], ["O", 0.2541, 0.596, 0.8064], ["Si", 0.7704, 0.3317, 0.7203], ["O", 0.4215, 0.8494, 0.1062], ["O", 0.2674, 0.529, 0.352], ["O", 0.841, 0.6948, 0.8963], ["O", 0.4746, 0.9549, 0.6156], ["Si", 0.9374, 0.0734, 0.5103], ["O", 0.9535, 0.1177, 0.6342], ["Si", 0.6764, 0.4059, 0.3208], ["O", 0.3917, 0.265, 0.6757], ["Si", 0.1458, 0.1683, 0.3939], ["O", 0.0682, 0.9154, 0.7509], ["Si", 0.9895, 0.4333, 0.7214], ["Si", 0.0269, 0.8851, 0.2577], ["O", 0.0923, 0.742, 0.9548], ["O", 0.8295, 0.2277, 0.78], ["O", 0.5707, 0.9953, 0.0511], ["O", 0.736, 0.8631, 0.0195], ["Si", 0.5878, 0.3398, 0.9029], ["Si", 0.4058, 0.734, 0.17], ["O", 0.0233, 0.3042, 0.7156], ["O", 0.6319, 0.1984, 0.177], ["O", 0.0842, 0.8666, 0.1362], ["O", 0.9354, 0.3539, 0.4471], ["O", 0.7649, 0.3105, 0.591], ["Si", 0.8257, 0.2873, 0.4683], ["Si", 0.5301, 0.715, 0.3958], ["O", 0.6655, 0.6932, 0.4102], ["O", 0.269, 0.5505, 0.5664], ["O", 0.0753, 0.2107, 0.2907], ["O", 0.5109, 0.83, 0.4531], ["O", 0.6499, 0.236, 0.9587], ["Si", 0.3016, 0.0497, 0.8893], ["O", 0.2606, 0.0007, 0.5952], ["O", 0.1317, 0.8791, 0.3435], ["Si", 0.3569, 0.284, 0.7978], ["Si", 0.7669, 0.6017, 0.4204], ["Si", 0.5343, 0.9511, 0.4948], ["O", 0.9753, 0.3733, 0.19], ["O", 0.6991, 0.9535, 0.2265], ["O", 0.718, 0.2913, 0.3816], ["O", 0.0104, 0.5036, 0.6077], ["O", 0.5544, 0.4322, 0.284], ["O", 0.7587, 0.4241, 0.2101], ["Ca", 0.336, 0.1643, 0.5474], ["Si", 0.7911, 0.7415, 0.011], ["Si", 0.4445, 0.978, 0.0918], ["Si", 0.9768, 0.647, 0.3017], ["O", 0.8408, 0.63, 0.5275], ["O", 0.9457, 0.9874, 0.2554], ["O", 0.7111, 0.4854, 0.4233], ["Si", 0.8576, 0.3817, 0.1257], ["O", 0.8462, 0.6105, 0.3104], ["O", 0.4634, 0.049, 0.4188], ["O", 0.4196, 0.0446, 0.2052], ["O", 0.4561, 0.3138, 0.8827], ["O", 0.2623, 0.1036, 0.3529], ["O", 0.0311, 0.7203, 0.6105], ["O", 0.9101, 0.7598, 0.0801], ["Si", 0.0868, 0.295, 0.1859], ["Ca", 0.5778, 0.5374, 0.1308], ["Ca", 0.7522, 0.5391, 0.9034], ["Si", 0.0571, 0.9898, 0.8547], ["O", 0.845, 0.1532, 0.4537], ["O", 0.2591, 0.377, 0.8246], ["O", 0.6521, 0.362, 0.7808], ["O", 0.0055, 0.1138, 0.8394], ["O", 0.6603, 0.9839, 0.4724], ["O", 0.0666, 0.0809, 0.4585], ["O", 0.3624, 0.9865, 0.7909], ["Ca", 0.9587, 0.0913, 0.0915], ["Ca", 0.3754, 0.6375, 0.6753], ["O", 0.8527, 0.4372, 0.7481], ["O", 0.9137, 0.9473, 0.5061], ["Ca", 0.2373, 0.5454, 0.173], ["Si", 0.1958, 0.4916, 0.8587], ["Si", 0.0201, 0.8238, 0.0279], ["Si", 0.3676, 0.0256, 0.3267], ["O", 0.8699, 0.4593, 0.0198], ["O", 0.4464, 0.6291, 0.4601], ["O", 0.8304, 0.2568, 0.0878], ["O", 0.3414, 0.9001, 0.3427]]}, "run_times": ["r²SCAN and HSE06 on the channel's crystal in our DFT code (8 atoms): 8 s on 16 vCPUs (Intel Xeon).", "melt, quench and vibrations of the glass with PET-MAD, 6 runs (116 atoms): 2,373 to 3,043 s each on 4 vCPUs (AMD EPYC).", "r²SCAN relaxation of the glass in our DFT code, 6 runs (116 atoms): 282 to 1,093 s each on 16 vCPUs (AMD EPYC, Intel Xeon).", "levels of the glass in our DFT code, once with HSE06 and twice with dielectric-dependent PBE0, 6 runs (116 atoms): 269 to 482 s each on 16 vCPUs (AMD EPYC, Intel Xeon).", "melt and quench of the insulator on the channel with PET-MAD, 10 runs (288 atoms): 1,210 to 2,579 s each on 16 vCPUs (AMD EPYC).", "r²SCAN relaxation of the stack in our DFT code, 10 runs (384 atoms): 180 to 363 s each on 16 vCPUs (AMD EPYC, Intel Xeon)."]}